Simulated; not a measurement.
{"formula": "Zn2Cr3O8", "space_group": "P6_3mc", "property": "magnetic ground state among collinear orders", "method": {"name": "r²SCAN+U (U = 1 eV on Cr)", "program": "dft", "known_error": "On oxides and halides with a U in our tests, it told rightly whether a magnet has a net moment or is an antiferromagnet in 158 of 184, missed measured ordered moments by 0.3 μB on average, and gave an order to 10 of 11 that really have none. Its competing phases and elements may have used any of our builds. Put on one zero, their energies agreed within 0.13 meV per atom in nine of ten, but about one magnetic run in fifty ended in another state."}, "notes": ["The moments are spins alone, and a site's is that within a sphere whose radius is about 0.4 of its atom's shortest bond.", "A label such as O1 counts that element's sites, in the structure's order."], "caution": "Some of these results are doubtful; see the notes after them.", "structure": {"cell": {"a": 5.782, "c": 9.327}, "sites": [["Zn", "2b", "1/3", "2/3", 0], ["Zn", "2b", "1/3", "2/3", 0.3973], ["Cr", "6c", 0.1626, 0.8374, 0.6811], ["O", "2a", 0, 0, 0.0719], ["O", "2b", "1/3", "2/3", 0.7913], ["O", "6c", 0.1623, 0.8377, 0.2759], ["O", "6c", 0.4813, 0.5187, 0.5617]], "relaxed_in": "r²SCAN+U (U = 1 eV on Cr)", "starting_structure": "a calculated one from the Materials Project"}, "values": {"magnetic_order": "ferromagnetic", "kind_of_order_is_decided_in_this_method": true, "net_moment_μB_per_formula_unit": 6.0, "magnetisation_T": 0.52, "site_moments_μB": {"Cr": 1.81, "O1": 0.06, "O2": 0.04, "O3": -0.18, "O4": -0.07}, "list_of_orders": [{"order": "parallel spins", "energy_meV_per_magnetic_atom": 0}, {"order": "spins opposed in none of the Cr–Cr pairs at 2.82 Å, none at 2.96 Å and half at 4.94 Å", "energy_meV_per_magnetic_atom": 2.2}, {"order": "spins opposed in none of the Cr–Cr pairs at 2.82 Å, none at 2.96 Å and all at 4.94 Å", "energy_meV_per_magnetic_atom": 4.4}, {"order": "spins opposed in none of the Cr–Cr pairs at 2.82 Å, 2/3 at 2.96 Å and none at 4.94 Å", "energy_meV_per_magnetic_atom": 13.7}]}, "ground_state": {"method": "r²SCAN+U", "program": "dft", "energy_above_hull_meV_per_atom": 71}, "notes_on_the_results": {"notes": ["By their coarse meshes of k-points, the list's energies can be several meV off.", "This is the lowest state found from 20 collinear starts. The list's distances and energies, per Cr, are from rougher runs with fewer k-points, on the structure relaxed from parallel spins. With the full k-points, and relaxed only where that promised a gain, the best other state lies 2.2 meV per Cr higher. The list leaves out further states, from +15.3 up.", "The electrons with a U may settle in several states, and this is the lowest that a search found in this cell.", "In our tests on oxides of tetravalent or pentavalent Cr, so narrow a gap in r²SCAN with a U was typically a quarter of HSE06's. So it may be several times too narrow, though the only one that we could set against measurement was too wide."]}}